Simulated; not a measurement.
{"formula": "PaFe2B6", "space_group": "Immm", "property": "electric field gradients and quadrupole couplings", "method": {"name": "r²SCAN", "program": "dft", "known_error": "In our tests on 74 crystals, none a known magnet or with a U, 83 quadrupole couplings lay typically 10% from the measured ones, but small ones can be far off, and in four salts with nearly degenerate d orbitals Fe's Mössbauer splittings were mostly 1.6 to 3 times too large."}, "notes": ["The gradients are for atoms at rest. Vzz is the tensor's principal value of largest size. A coupling is the size of eQVzz/h, for the isotope's tabulated quadrupole moment Q (Stone, IAEA, INDC(NDS)-0833, 2021). A site's number counts its element's sites in the structure's order.", "Spin–orbit coupling is left out, which can move the gradients at and beside Pa. In our tests it moved some heavy elements' by next to nothing, and Bi's in Bi₂Se₃ by over half.", "The gradients are those of the magnetic state, whose order, uneven filling of the orbitals or slight distortion can give a site a gradient or an asymmetry that the structure's symmetry forbids. Where it makes a site's atoms differ, the largest is given. An NQR line leaves out the hyperfine field of that order, which would split it.", "The remaining notes are on the crystal's structure and ground state.", "Few compounds of Pa have been made, so a missing competing phase is likelier than usual.", "DFT can miss strong correlation in the 5f bands of protactinium, so the real states at the Fermi level may be quite different.", "r²SCAN can give a metal moments that are too large, or that the real one lacks, and can choose the wrong order."], "caution": "Some of these results are doubtful; see the notes after them.", "values": {"sites": {"Pa": {"Vzz_1e21_V_per_m2": null}, "Fe": {"Vzz_1e21_V_per_m2": -4.83, "asymmetry": 0.88}, "B1": {"Vzz_1e21_V_per_m2": 0.57, "asymmetry": 0.58, "Vzz_axis": "along a", "isotope": "11B", "quadrupole_coupling_size_MHz": 0.562, "highest_NQR_line_MHz": 0.296}, "B2": {"Vzz_1e21_V_per_m2": 0.46, "asymmetry": 0.65, "Vzz_axis": "at 89° to its shortest bond (to B)", "isotope": "11B", "quadrupole_coupling_size_MHz": 0.448, "highest_NQR_line_MHz": 0.239}}}, "structure": {"cell": {"a": 3.066, "b": 6.303, "c": 8.276}, "sites": [["Pa", "2a", 0, 0, 0], ["Fe", "4j", 0.5, 0, 0.3453], ["B", "4h", 0, 0.1442, 0.5], ["B", "8l", 0, 0.2401, 0.3049]], "relaxed_in": "r²SCAN", "starting_structure": "a calculated one, made by putting other elements into a structure from the Materials Project or the Crystallography Open Database and relaxing it with the learned potential PET-OMat"}, "ground_state": {"method": "r²SCAN", "program": "dft", "energy_above_hull_meV_per_atom": 0, "magnetic_order": "ferromagnetic"}, "notes_on_the_results": {"notes": ["In 10²¹ V/m², Vzz comes out as +41.8 (asymmetry 0.10) at Pa. That isn't given as a value, since the f shell may be partly filled, and this calculation can't be relied on for which of its orbitals are filled.", "By Löwdin's projections, B1's p orbital along the axis of Vzz holds 0.86 electrons, and the two across it 0.86 each on average; B2's p orbital along the axis of Vzz holds 0.85 electrons, and the two across it 0.87 each on average. These counts move charge from anions to cations, so they compare only between sites with like neighbours, and to about 0.03 electron. In our tests an imbalance of under 0.2 electron followed the gradient poorly.", "At Fe, a coarser mesh of k-points may change the gradient by up to a quarter, or by 0.04 × 10²¹ V/m² where it is small.", "Where the asymmetry is near 1, Vzz's sign and axis say little."]}, "run_times": {"this_property": ["r²SCAN single point with electric field gradients, 2 runs (9 atoms, spin-polarised): 18 s (2,304 k-points) and 93 s (5,400 k-points) on 16 vCPUs.", "r²SCAN single point (9 atoms, 1,152 k-points, spin-polarised): 27 s on 16 vCPUs (Intel Xeon).", "Together these used 37 vCPU-minutes."]}}